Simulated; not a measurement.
{"formula": "ScPd15Cu4", "space_group": "P4/mmm", "property": "Bader charges", "method": {"name": "r²SCAN, with Bader's analysis of the density", "program": "our DFT code", "known_error": "In our tests on over 100 crystals, our DFT code's and VASP's mean charges of an element differed by 0.01 e in the median, and by about 0.3 e at most, in perchlorates, where our DFT code's match a calculation with all the electrons."}, "notes": ["Sites are numbered by element in the order of the structure's list, and are given only where an element's atoms differ by 0.05 e or more.", "A Bader charge is not an oxidation state: in a salt it's usually smaller, and in an alloy it also counts how the atoms share the space.", "Our own script averages the atoms' charges, and gives any maximum of the density on a bond between two like atoms of a non-metal or metalloid to those atoms.", "Electrons between the atoms, as in an electride, count as an atom's unless the density has a maximum there."], "structure": {"cell": {"a": 3.872, "c": 19.276}, "sites": [["Sc", "1a", 0, 0, 0], ["Pd", "1c", 0.5, 0.5, 0], ["Pd", "2e", 0, 0.5, 0.5], ["Pd", "2h", 0.5, 0.5, 0.2046], ["Pd", "2h", 0.5, 0.5, 0.4022], ["Pd", "4i", 0, 0.5, 0.1056], ["Pd", "4i", 0, 0.5, 0.3038], ["Cu", "2g", 0, 0, 0.2059], ["Cu", "2g", 0, 0, 0.4015]], "relaxed_in": "r²SCAN", "starting_structure": "a calculated one from the Alexandria database"}, "values": {"mean_charges_e": {"Sc": 1.67, "Pd": -0.19, "Cu": 0.31}, "charges_of_unlike_sites_e": {"Pd1": -0.54, "Pd2": -0.11, "Pd3": -0.12, "Pd4": -0.1, "Pd5": -0.32, "Pd6": -0.11}, "mean_basin_volumes_Å3": {"Sc": 9.6, "Pd": 15.6, "Cu": 11.2}}, "ground_state": {"method": "r²SCAN", "program": "our DFT code", "energy_above_hull_meV_per_atom": 18, "magnetic_order": "none"}, "run_times": {"this_property": ["Our DFT code, r²SCAN single point with Bader charges (20 atoms, 864 k-points): 41 s on 16 vCPUs (Intel Xeon)."]}}